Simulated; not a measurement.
{"step": "CH3CH2CH2* → CH3CHCH2* + H*", "face": "CoSi(100)", "about": "Part of a network of reactions for the thermal atomic layer deposition of CoSi on itself. The slab was cut from the crystal at rev-vdW-DF2's lattice (a = 4.419 Å), and is 7.5 Å thick, with its lowest 50% of atoms held and Co and Si outermost. In rev-vdW-DF2 it had the lowest surface energy, by only 1 to 3%, of 29 endings of 6 low-index faces that aren't polar, each in its smallest cell, at chemical potentials midway between those of the film's equilibria with its two neighbouring solids. In rev-vdW-DF2's tests of this slab with Cl, CO and an adatom, a finer k-mesh than the energies' moved an energy of adsorption by up to 0.008 eV (0.5%), a wider cell (where the site was the same) by 0.005 eV (0.3%), and more held layers by 0.01 eV (0.7%), where the percentages are of those energies' mean size. The clean slab has no moment in rev-vdW-DF2, but r²SCAN+rVV10 has a magnetic state that is 20 meV an atom lower, which isn't used.", "method": "Plane-wave PAW DFT in our DFT code. rev-vdW-DF2 made the structures and vibrations, from starts that learned potentials proposed, and r²SCAN+rVV10, optB88-vdW and RPBE are single points on those structures. optB88-vdW is close kin to rev-vdW-DF2, so their agreement shows little, and RPBE has no dispersion, so it binds large fragments too weakly. A star marks what is adsorbed. Each fragment is alone in its cell on a clean face, where a film that grows is crowded and rough. Energies are electronic, with no zero-point energy unless they say so. The slab is Co48Si48, with its lowest 48 atoms held, in a cell of 1.17 nm² by 25 Å, with a dipole correction. Its k-mesh is 2×2 shifted for structures and 3×3 for energies, which are extrapolated from a Gaussian smearing of 0.2 eV. Each energy had a search for lower electronic states. rev-vdW-DF2's also tested for a magnet, and the other methods have spin only where it found one. Wavenumbers are with the slab held still, so by the reduced mass the stretch of a bond to one of its atoms is too low, by up to about half where that atom is much the lighter. Reactants and products are each at their lowest found, and apart, from runs that aren't among those timed here. Atoms count as bonded within 1.22 times the sum of their covalent radii plus 0.1 Å, and hollows of different stacking aren't told apart.", "search": "The learned potential PET-MAD began 18 scans and 40 guesses with the bonds half made, and refined the lowest, which it also tried at 24 other places. Another learned potential climbed from 32 copies of the lowest tops. DFT tried 2 of the lowest paths, and a lower one may exist. Moves between sites and conformers are taken to be faster than the step. One calculator jumped between all these structures, which is the likely cause of any warning on its trajectory's energy.", "known_errors": ["Against 15 barriers of small molecules on Ru, Rh, Ir and NiAl, derived from measurements (three are those of functionals that match molecular beams, one of them RPBE), the mean absolute error was 0.41 eV (46% of the mean size) in rev-vdW-DF2, 0.50 (55%) in r²SCAN+rVV10, 0.35 (39%) in optB88-vdW and 0.16 (18%) in RPBE. On average rev-vdW-DF2 put the 7 from the gas 0.56 eV (77%) too low, the 5 splittings on the surface 0.29 eV (31%) too low and the 3 recombinations 0.28 eV (22%) too high. In rev-vdW-DF2, 29 differences between them of over 0.2 eV (0.87 on average) were 58% off, and 86% had the right sign. So rev-vdW-DF2 missed our pass mark (0.2 eV and 25%, with differences under 50% off and 85% right in sign). RPBE met it. Trends between faces are barely tested. No measured case had a halogen, a precursor or a large ligand, or was on Mo or a silicide.", "A random 162 steps were searched again on PET-MAD alone, about three times as hard and from another seed. In rev-vdW-DF2 its top was over 0.1 eV lower (about 14% of a typical barrier) in 24, and that much higher in 11. Only 10 of the lower ones were converged saddles that lead to the products, and those were at most 0.5 eV lower.", "As a test of the program alone, VASP made r²SCAN+rVV10 single points on the same structures for 1099 steps of smaller fragments without spin. Its barriers differed from our DFT code's by a mean 0.004 eV (0.6% of their mean size), and by at most 0.03."], "outcome": "The top is a saddle that was converged on DFT's forces, with a negative curvature along its mode. DFT relaxations from its two sides gave the structures before and after it. Those could stop at 0.05 eV/Å, so either may be a shelf and no true minimum.", "top_above_the_reactants_eV": {"rev-vdW-DF2": 0.69, "r²SCAN+rVV10": 0.78, "optB88-vdW": 0.77, "RPBE": 0.75, "range": "0.09 eV, 12% of their mean size (0.09 eV without RPBE)"}, "reaction_energy_eV": {"rev-vdW-DF2": 0.1, "r²SCAN+rVV10": 0.2, "optB88-vdW": 0.14, "RPBE": 0.13, "range": "0.10 eV, 70% of their mean size (0.10 eV without RPBE)", "signs": "agree"}, "rates": {"about": "By transition-state theory, at kT/h over the highest in free energy of the top and the two sides, with no tunnelling, diffusion or count of equivalent paths. Where two fragments meet, a constant is per site, and is to be multiplied by both coverages. The adsorbate's atoms vibrate harmonically on a rigid slab, with imaginary modes and those under 50 cm⁻¹ raised to that, which understates the entropy of what is loosely bound.", "°C": [200, 300, 400], "forward": {"rev-vdW-DF2_zero_point_change_to_the_top_eV": -0.1, "rev-vdW-DF2_prefactor_over_the_top_at_300_°C_per_s": "1.2e+13", "log10_rate_constant_per_s": {"rev-vdW-DF2": [6.8, 8.0, 8.8], "r²SCAN+rVV10": [5.8, 7.1, 8.1], "optB88-vdW": [5.9, 7.2, 8.1], "RPBE": [6.1, 7.4, 8.3], "range": [1.0, 0.9, 0.7], "range_without_RPBE": [1.0, 0.9, 0.7]}}, "backward": {"rev-vdW-DF2_zero_point_change_to_the_top_eV": -0.02, "rev-vdW-DF2_prefactor_over_the_top_at_300_°C_per_s": "8.1e+12", "log10_rate_constant_per_s": {"rev-vdW-DF2": [6.8, 7.9, 8.7], "r²SCAN+rVV10": [6.8, 7.9, 8.7], "optB88-vdW": [6.3, 7.5, 8.3], "RPBE": [6.4, 7.6, 8.4], "range": [0.5, 0.4, 0.4], "range_without_RPBE": [0.5, 0.4, 0.4]}}}, "in_rev-vdW-DF2": {"apart": {"CH3CH2CH2*": "C to 1 Si", "CH3CHCH2*": "C to 1 Co (×2)", "H*": "H to 1 Co and 1 Si"}, "along_the_path": {"before": {"eV_against_the_top_on_the_structures_mesh": -0.21, "parting_C4–H5_Å": 1.19, "bonded": "C to 1 Co (×2); H to 1 Co"}, "top": {"eV_against_the_top_on_the_structures_mesh": 0.0, "parting_C4–H5_Å": 1.57, "bonded": "C to 1 Co (×2); H to 1 Co"}, "after": {"eV_against_the_top_on_the_structures_mesh": -0.18, "parting_C4–H5_Å": 2.25, "bonded": "C to 1 Co (×2); H to 2 Co"}}, "at_the_top": {"bonds_to_the_slab_Å": {"C1–Co(s)": [2.06], "C4–Co(s)": [2.14], "H5–Co(s)": [1.56]}, "own_bonds_Å": {"C1–C4": 1.43, "C4–C7": 1.51}, "bader_charge_e": -0.16, "bader_charges_e": {"C1": -0.15, "C4": -0.08, "C7": 0.03}, "work_function_eV": {"clean": 4.79, "with_it": 4.3}, "d_band_centre_of_the_bonded_atoms_when_clean_eV": -1.05, "largest_move_of_a_slab_atom_Å": 0.27, "wavenumbers_cm-1": "797i 51 102 114 213 233 343 403 477 569 777 885 924 962 1001 1085 1164 1186 1338 1358 1420 1429 1446 1715 2920 2978 2980 2985 3009 3076", "structure_Å": "C1 0.00 0.00 2.08; H2 -0.76 0.73 2.38; H3 -0.29 -1.04 2.27; C4 1.36 0.40 2.22; H5 2.15 0.38 0.87; H6 2.06 -0.39 2.54; C7 1.69 1.77 2.78; H8 1.69 1.72 3.88; H9 0.95 2.51 2.46; H10 2.69 2.12 2.46; Co(s) 0.76 0.20 0.18"}}, "run_times": ["a search for a fragment's poses with the learned potential PET-MAD (106 atoms): 599 s on 16 vCPUs (AMD EPYC).", "a search for a step's saddles with the learned potential PET-MAD (106 atoms): 1,718 s on 16 vCPUs (AMD EPYC).", "rev-vdW-DF2 search for a saddle and its ends in our DFT code, with the learned potential PET-MAD choosing the steps, 2 runs (106 atoms): 244 to 985 s each on 16 vCPUs (AMD EPYC).", "rev-vdW-DF2 relaxation of a slab in our DFT code (96 atoms): 26 s on 16 vCPUs (AMD EPYC).", "rev-vdW-DF2 single point on a slab in our DFT code, with a search for lower electronic states, 3 runs (96 to 106 atoms): 18 to 732 s each on 16 vCPUs (AMD EPYC).", "r²SCAN+rVV10 single point on a slab in our DFT code, with a search for lower electronic states, 2 runs (96 to 106 atoms): 173 to 261 s each on 16 vCPUs (AMD EPYC).", "optB88-vdW single point on a slab in our DFT code, with a search for lower electronic states, 2 runs (96 to 106 atoms): 42 to 80 s each on 16 vCPUs (AMD EPYC).", "RPBE single point on a slab in our DFT code, with a search for lower electronic states, 2 runs (96 to 106 atoms): 36 to 66 s each on 16 vCPUs (AMD EPYC).", "searches for saddles and their ends with a learned potential, and not DFT (106 atoms): 25 s on one shared H100.", "rev-vdW-DF2 force constants of an adsorbate by finite differences in our DFT code, 2 runs (106 atoms): 696 to 779 s each on 16 vCPUs (AMD EPYC)."]}